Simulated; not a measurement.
{"formula": "PbRe2O6", "space_group": "R-3m", "property": "magnetic ground state among collinear orders", "method": {"name": "r²SCAN", "program": "dft", "known_error": "On oxides and halides that come out as metals without a U in our tests, it told rightly whether a magnet has a net moment or is an antiferromagnet in 25 of 44, and gave moments to 32 of 38 that have no magnetic order. Its competing phases and elements may have used any of our builds. Put on one zero, their energies agreed within 0.13 meV per atom in nine of ten, but about one magnetic run in fifty ended in another state."}, "notes": ["The moments are spins alone, and a site's is that within a sphere whose radius is about 0.4 of its atom's shortest bond. That holds only a third to three quarters of a 4d or 5d ion's spin.", "The values with spin–orbit coupling rest on a further run, with no atom moved and the spins started along c. All the others leave it out.", "Without a U, r²SCAN can turn an insulating oxide or halide with moments into a metal.", "The magnetic orders were compared without spin–orbit coupling, which is strong on Re, and can change which is lowest.", "r²SCAN can give a metal moments that are too large, or that the real one lacks, and can choose the wrong order."], "caution": "Some of these results are doubtful; see the notes after them.", "structure": {"cell": {"a": 10.458, "c": 11.148}, "sites": [["Pb", "3a", 0, 0, 0], ["Pb", "6c", 0, 0, 0.3245], ["Re", "18g", 0.3488, 0, 0.5], ["O", "18f", 0.2958, 0, 0], ["O", "18h", 0.0958, 0.9042, 0.8131], ["O", "18h", 0.1529, 0.8471, 0.4779]], "relaxed_in": "r²SCAN", "starting_structure": "a calculated one from the Materials Project"}, "values": {"magnetic_order": "antiferromagnetic", "kind_of_order_is_decided_in_this_method": false, "net_moment_μB_per_formula_unit": 0.0, "site_moments_μB": {"Re": [0.44, -0.44]}, "with_spin_orbit": {"sizes_of_spin_moments_μB": {"Re": 0.34}}, "without_it_on_the_same_k_points": {"sizes_of_spin_moments_μB": {"Re": 0.46}}, "list_of_orders": [{"order": "spins opposed in none of the Re–Re pairs at 3.19 Å, 2/3 at 3.64 Å and 2/3 at 3.73 Å (0.3 μB on Re)", "energy_meV_per_magnetic_atom": -7.7}, {"order": "the ground state's order (spins opposed in all of the Re–Re pairs at 3.19 Å, all at 3.64 Å and none at 3.73 Å)", "energy_meV_per_magnetic_atom": -7.3}, {"order": "spins opposed in none of the Re–Re pairs at 3.19 Å, all at 3.64 Å and 2/3 at 3.73 Å (0.3 μB on only 2/3 of the Re)", "energy_meV_per_magnetic_atom": -4.0}, {"order": "parallel spins (0.3 μB on only 1/3 of the Re)", "energy_meV_per_magnetic_atom": -3.4}, {"order": "no moments", "energy_meV_per_magnetic_atom": 0}]}, "ground_state": {"method": "r²SCAN", "program": "dft", "energy_above_hull_meV_per_atom": 12}, "notes_on_the_results": {"notes": ["By their coarse meshes of k-points, the list's energies can be several meV off.", "The magnetic order is undecided, since the lowest states are too close to rank with confidence. One of them has a net moment of 0.4 μB per formula unit, and the values are for another. Spins are opposed in all of the Re–Re pairs at 3.16 Å and in all at 3.65 Å. The spins form alternating (110) layers, 1.8 to 3.4 Å apart. The pairs that O bridges at over 140° are Re–O–Re at 3.65 Å (152°), all opposed; and Re–O–Re at 3.73 Å (161°), all parallel.", "This is the lowest state found from 12 collinear starts. The list's distances and energies, per Re, are from rougher runs with fewer k-points, on the structure relaxed from parallel spins. With the two compared states relaxed and with the full k-points, this state lies 4.8 meV per Re below parallel spins. The order that is lowest in the list ends 0.8 meV per Re above this one.", "Spin–orbit coupling takes the ground state's density of states at the Fermi level from 0.26 to 0.32 per eV per atom."]}}